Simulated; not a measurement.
{"formula": "HfZrPd2Au2In2", "space_group": "P-4m2", "property": "Bader charges", "method": {"name": "r²SCAN, with Bader's analysis of the density", "program": "our DFT code", "known_error": "In our tests on over 100 crystals, our DFT code's and VASP's mean charges of an element differed by 0.01 e in the median, and by about 0.3 e at most, in perchlorates, where our DFT code's match a calculation with all the electrons."}, "notes": ["Sites are numbered by element in the order of the structure's list, and are given only where an element's atoms differ by 0.05 e or more.", "A Bader charge is not an oxidation state: in a salt it's usually smaller, and in an alloy it also counts how the atoms share the space.", "Our own script averages the atoms' charges, and gives any maximum of the density on a bond between two like atoms of a non-metal or metalloid to those atoms.", "Electrons between the atoms, as in an electride, count as an atom's unless the density has a maximum there.", "The values leave out spin–orbit coupling."], "values": {"mean_charges_e": {"Hf": 1.78, "Zr": 1.7, "Pd": -0.96, "Au": -1.21, "In": 0.43}, "charges_of_unlike_sites_e": {"In1": 0.47, "In2": 0.39}, "mean_basin_volumes_Å3": {"Hf": 13.6, "Zr": 14.0, "Pd": 20.1, "Au": 22.6, "In": 17.2}}, "structure": {"cell": {"a": 4.67, "c": 6.765}, "sites": [["Hf", "1a", 0, 0, 0], ["Zr", "1c", 0.5, 0.5, 0.5], ["Pd", "2g", 0, 0.5, 0.2422], ["Au", "2g", 0, 0.5, 0.7531], ["In", "1b", 0.5, 0.5, 0], ["In", "1d", 0, 0, 0.5]], "relaxed_in": "r²SCAN", "starting_structure": "a calculated one from the Open Quantum Materials Database"}, "ground_state": {"method": "r²SCAN", "program": "our DFT code", "energy_above_hull_meV_per_atom": 68, "magnetic_order": "none"}, "run_times": {"this_property": ["Our DFT code, r²SCAN single point with Bader charges (8 atoms, 640 k-points): 49 s on 4 vCPUs (AMD EPYC)."]}}